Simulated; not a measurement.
{"formula": "AmI2", "space_group": "P2_1/c", "property": "band gap", "method": {"name": "HSE06, without phonons or spin–orbit coupling", "program": "our DFT code", "known_error": "We have no test on such magnets, and in our tests on four magnetic dioxides of actinides HSE06 missed the measured gap by 0.3 eV on average."}, "notes": ["The least direct gap is taken within one spin.", "With americium this gap may depend on the code: in our one test, of its diiodide, VASP's was 0.4 eV narrower than our DFT code's.", "Spin–orbit coupling, which is left out, splits the 5f bands of americium, and may change this gap markedly.", "HSE06 with spin–orbit coupling isn't set up here for magnets.", "Coordinates of k are in the reciprocal axes of the conventional cell.", "The remaining notes are on the crystal's structure and ground state.", "Nearly all the compounds of Am from which the hull is built are copies of like elements' compounds, so a missing competing phase is likelier than usual.", "In our tests against measurement, r²SCAN bound trivalent americium too weakly, by about 0.8 eV for each Am atom, and tetravalent by 0.4. So it can make americium divalent where it really isn't.", "r²SCAN puts the filled 5f levels of americium too high and the empty ones too low, so the real gap may be much wider than r²SCAN's, as it was by 1.5 to 2 eV in our tests of three dioxides.", "The ground state's two gaps alone don't show whether spin–orbit coupling has inverted the bands.", "r²SCAN+rVV10 can choose the wrong magnetic order, or give one to a crystal that really has none."], "caution": "The crystal's structure or ground state is in some doubt; see the notes after the results.", "structure": {"cell": {"a": 7.389, "b": 8.207, "c": 7.779, "beta": 97.52}, "sites": [["Am", "4e", 0.2069, 0.0558, 0.3082], ["I", "4e", 0.0865, 0.7241, 0.5025], ["I", "4e", 0.3993, 0.1068, 0.717]], "relaxed_in": "r²SCAN+rVV10", "starting_structure": "a measured one from the Crystallography Open Database"}, "values": {"band_gap_eV": 2.37, "gap_type": "indirect", "valence_top_at": "Γ", "conduction_bottom_at": "zone-boundary point k = (0.5, 0, 0)", "least_direct_gap_eV": 2.47, "least_direct_gap_at": "Γ", "band_gap_with_spin_orbit_eV": null}, "ground_state": {"method": "r²SCAN+rVV10", "program": "our DFT code", "energy_above_hull_meV_per_atom": 0, "band_gap_eV": 1.16, "band_gap_with_spin_orbit_eV": 0.54, "magnetic_order": "ferromagnetic"}, "notes_on_the_results": {"notes": ["Both edges belong to the majority spin.", "The remaining notes are on the crystal's structure and ground state.", "Its volume ends 6% smaller than in the measured structure from which it began, which is beyond the usual error.", "The gap depends on the magnetic order: on the k-points of the final runs in r²SCAN+rVV10, an order with opposed spins at +4.2 meV per Am has a gap about 0.3 eV wider than the given order's."]}, "run_times": {"this_property": ["Our DFT code, HSE06 single point with band energies (12 atoms, 3×3×3 k-mesh, bands at 8 k-points, spin-polarised): 11 min on 16 vCPUs (AMD EPYC)."]}}